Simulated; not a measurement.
{"formula": "AgTiO(PO4)", "space_group": "Pna2_1", "property": "refractive index and optical absorption", "method": {"name": "r²SCAN by independent particles, moved to HSE06's gap, without excitons, local fields, phonons or spin–orbit coupling", "program": "dft", "known_error": "In our tests on 54 crystals with direct gaps over 1.2 eV, it missed the refractive index measured below the gap by 3% on average, while Abbe numbers were about a quarter too high, and absorption near the edge was often only half the measured."}, "notes": ["The onsets share the error of HSE06's gap. In our tests on 35 oxides of early transition metals to which it gave over 4 eV, HSE06's gap was always wider than the measured one, mostly an edge of absorption, by 1.0 eV on average.", "Coordinates of k are in the reciprocal axes of the conventional cell.", "The remaining notes are on the crystal's structure and ground state.", "r²SCAN puts Cu's and Ag's filled d levels too high, so such a compound's gap is typically 0.8 to 1.5 eV too narrow, and can close."], "caution": "Some of these results are doubtful; see the notes after them.", "values": {"refractive_index_at_long_wavelengths": 1.91, "electronic_permittivity": 3.66, "refractive_index_at_589_nm": 1.96, "refractive_index_at_589_nm_by_polarisation": {"along a": 1.94, "along b": 1.96, "along c": 1.98}, "birefringence_at_long_wavelengths": 0.039, "birefringence_at_589_nm": 0.045, "abbe_number": 25, "onset_of_direct_absorption_at_1_per_μm_eV": 4.22, "onset_above_band_gap_eV": 0.06, "onset_of_direct_absorption_at_10_per_μm_eV": 4.31, "direct_absorption_at_589_nm_per_μm": 0, "efficiency_of_an_ideal_solar_cell_0.5_μm_thick_by_direct_absorption_percent": 0.0}, "structure": {"cell": {"a": 12.517, "b": 6.296, "c": 10.52}, "sites": [["Ag", "4a", 0.1117, 0.2478, 0], ["Ag", "4a", 0.1575, 0.8189, 0.3162], ["Ti", "4a", 0.1297, 0.5376, 0.6023], ["Ti", "4a", 0.2184, 0.7955, 0.8734], ["P", "4a", 0.026, 0.3469, 0.3313], ["P", "4a", 0.1834, 0.0436, 0.6046], ["O", "4a", 0.0106, 0.4181, 0.1923], ["O", "4a", 0.0332, 0.5414, 0.4202], ["O", "4a", 0.0659, 0.802, 0.8738], ["O", "4a", 0.1078, 0.2337, 0.6077], ["O", "4a", 0.1215, 0.8469, 0.5615], ["O", "4a", 0.1291, 0.2154, 0.3395], ["O", "4a", 0.2021, 0.5621, 0.7432], ["O", "4a", 0.2233, 0.5802, 0.0106], ["O", "4a", 0.2322, 0.0122, 0.7375], ["O", "4a", 0.2487, 0.0056, 0.9886]], "relaxed_in": "r²SCAN", "starting_structure": "a calculated one from the Materials Project"}, "ground_state": {"method": "r²SCAN", "program": "dft", "energy_above_hull_meV_per_atom": 17, "magnetic_order": "none"}, "notes_on_the_results": {"notes": ["Every transition is moved up by 1.37 eV, which makes the least direct gap 4.20 eV, as in HSE06. The band gap in HSE06 is 4.15 eV, and without phonons nothing is absorbed between the two.", "The transition across r²SCAN's least direct gap, at the zone-boundary point k = (0, 0.5, 0.5), is weak: its Kane energy 2|p|²/m is 0.06 eV, as a mean over polarisations (0.05 along a, 0.13 along b and 0.00 along c). Several states lie at each end, and the Kane energy is summed over those at one end. The first transition at that point whose mean Kane energy is 1 eV or more lies 1.55 eV higher.", "The polarisations' onsets lie close together: their spread, from where one reaches 1 per μm to where all do, is 0.06 eV.", "Up to 11 eV, the mean ε₂, smoothed by 0.1 eV, has peaks of 2.5 at 5.2 eV, 3.1 at 6.1 eV and 3.0 at 8.4 eV.", "Spin–orbit coupling, which is left out, narrows the band gap by 0.05 eV, and may move the onsets by as much."]}, "run_times": {"this_property": ["HSE06 single point with band energies (64 atoms, 8 k-points, bands at 6 k-points): 2.8 min on 32 vCPUs (Intel Xeon).", "r²SCAN single point with independent-particle optics (64 atoms, 24 k-points, 12-point k-mesh for the optics, 485 bands, k·p interpolation between the k-points): 68 s on 16 vCPUs (AMD EPYC).", "r²SCAN single point with independent-particle optics (64 atoms, 24 k-points, 1 k-point for the optics, 137 empty bands): 2.4 min on 16 vCPUs (Intel Xeon).", "Together these used 2.4 vCPU-hours."]}}